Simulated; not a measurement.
{"material": "AlN with Sc on 50% of the cation sites, as a (0001) film at -2% biaxial strain", "series": ["AlN with n Sc on cation sites, in a cell of 48 formula units, as a film at -2% strain: the number n changes", "AlN with 24 Sc on cation sites, in a cell of 48 formula units, as a film: the strain changes"], "method": "Plane-wave PAW DFT in our DFT code, with static nuclei, in a neutral periodic cell of 48 formula units, Al24Sc24N48. Structures were searched with the learned potential PET-MAD, which also proposed the steps, and relaxed on r²SCAN+rVV10's forces at the k-point (¼, ¼, ¼). Values in r²SCAN, PBEsol and LDA are each relaxed again in that functional, on its own lattice, and HSE06's are single points on the r²SCAN+rVV10 structures. Energies, gaps and charges are taken on four k-points that include Γ, after a search for lower electronic states, which also tries spin in the main method, and in the others if the gap is narrow. A gap is between the last filled and the first empty level there, a defect's included. The smooth cutoff is centred at 570 eV, or 510 eV in HSE06. The film is a bulk cell with no surfaces, whose plane is held at this strain from the same composition's stress-free wurtzite phase (positive is tensile). Its height is free. The cations are in one fixed quasi-random arrangement. Coordinations are Hoppe's effective ones, with their weighted bond lengths. The layered structure is the wurtzite's own cell, relaxed with each column's mean buckling held at zero, so it needn't be a minimum. Two cells' levels are lined up by the mean electrostatic potential at their N atoms. There is no vibrational, surface or interface energy.", "known_errors": ["The checks against measurements give mean differences, for r²SCAN+rVV10 unless another method is named. Our marks were set beforehand. A value's is in brackets, and changes between compositions or stresses have to be within 50% of their size, with 80% going the right way.", "The lattice constant a, against AlScN and GaScN films: 0.8% off on 13 values (mark 1%); the changes are 31% off; 9 of 9 go the right way. This met our marks.", "The ratio c/a, against AlScN, AlBN, GaScN and ZnMgO films: 0.9% off on 20 values (mark 1.5%); the changes are 33% off; 12 of 12 go the right way. This met our marks.", "The HSE06 gap, against AlScN, AlBN, AlYN and ZnMgO films: 12% off on 13 values (mark 10%); the changes are 39% off; 7 of 8 go the right way. This missed our marks.", "The dopant's share past which rock salt is lower than wurtzite, against where it first appears in films: 33% off on 4 values (mark 25%). This missed our marks. It's 49% against 35 to 40% in AlScN, 37% against 58% in ZnMgO, and 19% against 30% in AlCrN.", "Other dopants weren't checked, nor the effects of vacancies or strain.", "VASP's r²SCAN+rVV10 differs by 1% on 7 energies (of 339 meV per formula unit on average).", "In undoped crystals, on 33 energies (of 350 meV per formula unit on average), the differences from the RPA are 3% for r²SCAN+rVV10, 5% for r²SCAN, 9% for PBEsol, 6% for LDA and 4% for HSE06.", "A doped cell's stress-free phases are searched twice, the second time harder. So a lower form may remain.", "Another quasi-random arrangement of the dopants changed 36 energies between phases by 5% on average, and 27 meV per formula unit at most."], "doubts": ["Some of these results are doubtful; see the notes after them."], "energy_over_the_wurtzite_phase_meV_per_formula_unit": {"layered hexagonal (held flat)": {"r²SCAN+rVV10": 181.2, "r²SCAN": 213.1, "HSE06": 181.7, "methods_agree_on_the_sign": "yes among these, but the wurtzite phase isn't kept in PBEsol and LDA"}}, "lowest_of_these": {"r²SCAN+rVV10": "wurtzite", "r²SCAN": "wurtzite", "HSE06": "wurtzite"}, "changes": {"from": "AlN with Sc on 50% of the cation sites, as a (0001) film at 0% biaxial strain", "the layered hexagonal (held flat) phase's energy over the wurtzite phase's, in meV per formula unit": {"r²SCAN+rVV10": 104.3, "r²SCAN": 112.5, "HSE06": 104.6, "methods_agree_on_the_sign": "yes among these, but the wurtzite phase isn't kept in PBEsol and LDA", "note": "The other case's record lists a doubt on this."}, "the wurtzite phase's gap, in eV": {"r²SCAN+rVV10": 0.75, "r²SCAN": 0.56, "HSE06": 0.8, "methods_agree_on_the_sign": "yes among these, but the wurtzite phase isn't kept in PBEsol and LDA", "note": "The other case's record lists a doubt on this."}, "the wurtzite phase's last filled and first empty levels, in eV": {"HSE06": [-0.51, 0.29]}}, "phases": {"wurtzite": {"search": "PET-MAD relaxed 17 starts, of which 17 kept this phase, and r²SCAN+rVV10 refined 1.", "r²SCAN+rVV10": {"a_A": 3.317, "c_A": 5.018, "c_over_a": 1.513, "mean_u": 0.4004, "least_and_most_buckling_of_a_column_A": [0.35, 0.63], "volume_per_cation_site_A3": 23.91, "by_element": {"Al": {"coordination": 4.0, "bond_A": 1.905, "bader_charge_e": 2.49}, "Sc": {"coordination": 4.0, "bond_A": 2.076, "bader_charge_e": 1.88}, "N": {"coordination": 3.8, "bond_A": 1.971, "bader_charge_e": -2.18}}, "mean_stress_in_the_plane_GPa": -3.3}, "r²SCAN": {"a_A": 3.309, "c_A": 5.067}, "gap_eV": {"r²SCAN+rVV10": 3.53, "r²SCAN": 3.6, "HSE06": 4.4}}, "layered hexagonal (held flat)": {"r²SCAN+rVV10": {"a_A": 3.317, "c_A": 4.536, "c_over_a": 1.368, "mean_u": 0.5, "least_and_most_buckling_of_a_column_A": [0.0, 0.0], "volume_per_cation_site_A3": 21.61, "by_element": {"Al": {"coordination": 3.5, "bond_A": 1.861, "bader_charge_e": 2.51}, "Sc": {"coordination": 4.3, "bond_A": 2.052, "bader_charge_e": 1.85}, "N": {"coordination": 3.7, "bond_A": 1.941, "bader_charge_e": -2.18}}, "mean_stress_in_the_plane_GPa": -26.6}, "r²SCAN": {"a_A": 3.309, "c_A": 4.568}, "gap_eV": {"r²SCAN+rVV10": 1.27, "r²SCAN": 1.31, "HSE06": 2.0}, "last_filled_and_first_empty_levels'_shifts_from_the_wurtzite_phase_eV": {"HSE06": [1.48, -0.92]}}}, "r²SCAN+rVV10_structure_of_the_wurtzite_phase": {"cell_A": [[9.951, 0.0, 0.0], [0.0, 11.49, 0.0], [0.0, 0.0, 10.036]], "fractional_positions": {"Al": "0.9943 0.0066 0.0026; 0.1643 0.2427 0.9990; 0.9960 0.0102 0.5048; 0.1516 0.2537 0.5070; 0.9943 0.1739 0.7555; 0.1564 0.4102 0.7547; 0.9923 0.6636 0.2612; 0.9901 0.4928 0.5120; 0.9938 0.6592 0.7463; 0.3371 0.1769 0.2635; 0.5045 0.4121 0.2620; 0.5120 0.2510 0.5059; 0.5121 0.9213 0.2587; 0.5071 0.9215 0.7499; 0.8337 0.2509 0.9955; 0.6725 0.0051 0.5075; 0.8336 0.2500 0.5122; 0.6734 0.1677 0.7515; 0.8300 0.4134 0.7515; 0.6664 0.4933 0.0001; 0.8330 0.9126 0.2643; 0.6781 0.4979 0.5072; 0.8327 0.7399 0.5048; 0.6781 0.6605 0.7573", "Sc": "0.9967 0.1657 0.2455; 0.1582 0.4117 0.2435; 0.9919 0.4957 0.9854; 0.1588 0.7503 0.0035; 0.1603 0.9236 0.2433; 0.1519 0.7519 0.4920; 0.1639 0.9229 0.7508; 0.3389 0.0092 0.0081; 0.5016 0.2532 0.9952; 0.3390 0.0058 0.4833; 0.3308 0.1701 0.7321; 0.5068 0.4186 0.7371; 0.3341 0.4927 0.0003; 0.5038 0.7512 0.9846; 0.3365 0.6683 0.2554; 0.3273 0.4873 0.4911; 0.5152 0.7527 0.5071; 0.3276 0.6649 0.7385; 0.6786 0.0005 0.9945; 0.6668 0.1638 0.2514; 0.8279 0.4180 0.2518; 0.8403 0.7529 0.9978; 0.6684 0.6658 0.2427; 0.8376 0.9160 0.7301", "N": "0.9787 0.9957 0.1918; 0.1784 0.2369 0.1887; 0.9927 0.1697 0.4532; 0.1412 0.4096 0.4492; 0.0017 0.0208 0.6913; 0.1461 0.2563 0.6943; 0.9976 0.1685 0.9494; 0.1627 0.3998 0.9475; 0.9927 0.5126 0.1911; 0.1530 0.7443 0.2195; 0.9831 0.6509 0.4506; 0.1510 0.9298 0.4505; 0.9956 0.4946 0.7068; 0.1470 0.7481 0.7009; 0.9996 0.6646 0.9316; 0.1586 0.9291 0.9682; 0.3526 0.0127 0.2260; 0.4921 0.2555 0.2067; 0.3316 0.1911 0.4595; 0.5210 0.4113 0.4565; 0.3457 0.9918 0.6934; 0.5169 0.2446 0.6951; 0.3236 0.1744 0.9378; 0.5099 0.4225 0.9405; 0.3430 0.4908 0.2201; 0.4999 0.7661 0.1996; 0.3359 0.6678 0.4681; 0.5222 0.9241 0.4466; 0.3154 0.4876 0.7007; 0.5197 0.7533 0.7181; 0.3284 0.6645 0.9508; 0.5036 0.9239 0.9368; 0.6748 0.9876 0.2039; 0.8311 0.2525 0.1829; 0.6736 0.1666 0.4587; 0.8326 0.4101 0.4615; 0.6611 0.0085 0.6976; 0.8326 0.2514 0.7015; 0.6788 0.1718 0.9419; 0.8175 0.4071 0.9411; 0.6513 0.4920 0.1889; 0.8454 0.7560 0.2077; 0.6795 0.6555 0.4490; 0.8359 0.9146 0.4629; 0.6831 0.5060 0.6942; 0.8341 0.7350 0.6946; 0.6756 0.6516 0.9494; 0.8509 0.9221 0.9338"}}, "notes_on_the_results": {"doubts": ["In PBEsol the stress-free wurtzite phase wasn't kept, so it has no film.", "In LDA the stress-free wurtzite phase wasn't kept, so it has no film."]}, "run_times": ["one phase's search with PET-MAD, and its r²SCAN+rVV10 relaxations in our DFT code (96 atoms): 191 s on 4 vCPUs (AMD EPYC).", "one phase's search with PET-MAD, and its r²SCAN+rVV10 relaxations in our DFT code (96 atoms): 192 s on 8 vCPUs (AMD EPYC).", "one phase's r²SCAN+rVV10 relaxations in our DFT code as a clamped film, with starts and steps from PET-MAD (96 atoms): 163 s on 4 vCPUs (AMD EPYC).", "one route's r²SCAN+rVV10 relaxations and elastic bands in our DFT code, with starts and steps from PET-MAD (96 atoms): 613 s on 8 vCPUs (AMD EPYC).", "r²SCAN+rVV10 single points in our DFT code, with a search for lower electronic states and Bader charges (96 atoms): 337 s on 16 vCPUs (AMD EPYC).", "the phases, bands and saddle relaxed again in r²SCAN, in our DFT code, with steps from PET-MAD (96 atoms): 665 s on 8 vCPUs (AMD EPYC).", "r²SCAN single points in our DFT code, with a search for lower electronic states (96 atoms): 156 s on 16 vCPUs (AMD EPYC).", "the phases, bands and saddle relaxed again in PBEsol, in our DFT code, with steps from PET-MAD (96 atoms): 111 s on 8 vCPUs (AMD EPYC).", "the phases, bands and saddle relaxed again in LDA, in our DFT code, with steps from PET-MAD (96 atoms): 113 s on 8 vCPUs (AMD EPYC).", "HSE06 single points in our DFT code, with a search for lower electronic states (96 atoms): 62 s on one H200."]}